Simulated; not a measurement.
{"property": "binding energies and charge levels of a defect pair", "host": "zinc-blende GaAs", "formula": "GaAs", "space_group": "F-43m", "defect": "N on a site of As next to N on a site of As", "symbol": "N_As–N_As", "method": "The defects' values and the gaps are calculated by DFT, and not measured. The main ones are the hybrid HSE06's, with r²SCAN's beside them where those were obtained. The program is the DFT code, a plane-wave PAW code, at 420 eV, with one mean-value k-point in each supercell. In every functional the cell is held at r²SCAN's lattice, and the host's sites and the distances between them are r²SCAN's. At each charge r²SCAN relaxed many starts in the small cell (sites, bonds made or broken, spins and random moves), and the best of those in the main cell. HSE06 then relaxed the best few at the charges that might be stable, with further starts where a carrier might settle on one atom. In the main cell the lowest states' energies add r²SCAN's change from that k-point to a 2×2×2 mesh. Charged cells have Kumagai and Oba's correction (Phys. Rev. B 89, 195205), by our own code, with the static permittivity. Band edges are the perfect crystal's in the same functional, a hybrid's from a coarse mesh plus r²SCAN's change to a fine one, and they aren't shifted to the measured gap. As a check of the size, r²SCAN's lowest structures were relaxed again in the large cell. There is no spin–orbit coupling, dispersion term or vibrational energy. Each run's spin is collinear and fixed. Open shells with no net spin were tried only on dangling bonds in a covalent crystal, or where some moments had turned over by themselves. Holes on separate anions were mostly tried only with parallel spins, so their net spin is undecided.", "known_error": "Against 60 measured levels of pairs, most of them in Si and none a deep one in an oxide, this method's HSE06 missed by 0.09 eV on average and by at most 0.42, so close levels or spins may be in the wrong order, and 14 of the 60 came out metastable or at or beyond a band's edge. Against 18 measured binding energies HSE06 missed by 0.21 eV on average and by at most 0.74, nearly always binding too strongly. Other functionals' values weren't checked against measurements. Levels in wide-gap oxides and nitrides are probably less sure, since they move with the share of exact exchange. The large cell moved about 95% of r²SCAN's levels and bindings by 0.09 eV or less, though it tends to move a layered host's further. Searching 61 defects again, with three times the random moves, found a lower state in HSE06 for 5 of them, by 0.2 to 0.5 eV, and at 7 of 183 stable charges.", "definitions": "The two parts are nearest neighbours of their kinds of site, and an interstitial lies beside its partner or on an atom beside it. A binding energy is the separate parts' energy less the pair's, so it's positive where they attract. At a fixed charge the parts share it in the cheapest way that their counted states allow, which may leave a hole (h⁺) or an electron (e⁻) to the crystal. At a given Fermi level each has its own stable charge, and electrons come and go at that level. A neutral defect is the lowest of its neutral state and its charged ones with their carriers given to the crystal, at the band's edge or self-trapped. Each charge has the lowest sites, shape and spin that were found for it, so a level may join states on unlike sites. Levels are thermodynamic. Stable charges, structures and unlabelled values are HSE06's. A level at or just beyond an edge is of a localised state, and may lie inside the real gap, above all where HSE06's is too narrow. Another functional's values are for the same charges, from its own valence band, and may lie outside its own gap. They're left out where no such state was obtained in it, or its lowest isn't counted. A state isn't counted if a carrier has over 30% of its weight spread on the far half of the atoms, so shallow, hydrogen-like levels are missing, and such a donor or acceptor shows as charged across the gap. Nor is one in which the host breaks down at an extreme charge, by joining its anions with more holes than the parts bring or by further atoms leaving their sites, though most that have a milder charge's shape do count, as do most pairs with v_O at +2. Such states weren't searched in full. A state's energy is its cell's less the perfect cell's, with its electrons exchanged at the valence band's top and no reservoir for its atoms. Its nearest atoms are in Å from its middle. An atom's moment is the spin in its share of the cell, which can be a neighbour's dangling bond's. A small v is a vacancy.", "notes_with_values_in_HSE06_unless_they_name_another_method": [], "band_gap_eV": {"HSE06": 1.35, "r2SCAN": 0.96}, "binding_energies": {"at_fixed_charge": [{"reaction": "N_As(0) + N_As(0) → N_As–N_As(0)", "binding_eV": {"HSE06": -0.25, "r2SCAN": -0.24, "r2SCAN_in_the_large_cell": -0.22}}], "by_fermi_level_in_HSE06": [{"fermi_level": "the valence band's top", "reaction": "N_As(0) + N_As(0) → N_As–N_As(0)", "binding_eV": {"HSE06": -0.25}}, {"fermi_level": "mid-gap", "reaction": "N_As(0) + N_As(0) → N_As–N_As(0)", "binding_eV": {"HSE06": -0.25}}, {"fermi_level": "the conduction band's bottom", "reaction": "N_As(0) + N_As(0) → N_As–N_As(0)", "binding_eV": {"HSE06": -0.25}}], "between_neutral_defects_in_HSE06": {"binding_eV": {"HSE06": -0.25}, "with_their_carriers_in_the_crystal": []}, "further_apart_in_r2SCAN": {"charge": 0, "about": "Some pairings beyond nearest neighbours, on the nearest pair's kinds of site, each relaxed once at its spin, with no search. A negative energy means that it's bound more strongly.", "pairings": [{"sites_apart_Å": 5.67, "energy_above_the_nearest_pair_eV": {"r2SCAN": -0.22}}]}}, "stable_charges_in_HSE06": [0], "charge_transition_levels": [], "levels_at_or_just_beyond_an_edge_in_HSE06": [{"transition": "(0/-2)", "above_valence_band_eV": {"HSE06": 1.44, "r2SCAN": 1.2, "r2SCAN_in_the_large_cell": 1.21}, "below_conduction_band_in_HSE06_eV": -0.09}], "parts_alone": {"N_As": {"stable_charges_in_HSE06": [0], "charge_transition_levels": []}}, "states": [{"method": "HSE06, with r²SCAN's change to the finer mesh in its energy", "charge": 0, "stable_for_fermi_levels_eV": [0.0, 1.35], "net_spin_μB": 0, "structure": "One N lies on a 4-fold site of As, with 4 Ga at 2.05 to 2.16 Å. One N lies on a 4-fold site of As, with 4 Ga at 2.05 to 2.16 Å. Those two atoms are 3.75 Å apart.", "energy_eV": {"HSE06": 8949.957}, "of_which_Kumagai_Oba_correction_eV": 0, "nearest_atoms": ["N -1.33 1.33 0.00", "N 1.33 -1.33 0.00", "Ga -2.58 0.21 -1.18", "Ga -0.21 2.58 -1.18", "Ga 0.21 -2.58 -1.18", "Ga 2.58 -0.21 -1.18", "Ga -2.53 2.53 1.20", "Ga 2.54 -2.54 1.20", "Ga 0.00 0.00 1.06"]}, {"method": "HSE06, with r²SCAN's change to the finer mesh in its energy", "charge": -1, "stable_for_fermi_levels_eV": null, "net_spin_μB": 1, "structure": "One N lies on a 4-fold site of As, with 4 Ga at 2.00 to 2.31 Å. One N lies on a 4-fold site of As, with 4 Ga at 1.99 to 2.44 Å. Those two atoms are 4.28 Å apart. Its largest moments, in μB, are 0.28 on Ga, 0.12 on N and 0.12 on N.", "energy_eV": {"HSE06": 8951.405}, "of_which_Kumagai_Oba_correction_eV": 0.167}, {"method": "HSE06, with r²SCAN's change to the finer mesh in its energy", "charge": -2, "stable_for_fermi_levels_eV": null, "net_spin_μB": 0, "structure": "One N lies 0.42 Å from a 4-fold site of As, with 3 Ga at 1.93 to 1.95 Å. One N lies 0.44 Å from a 4-fold site of As, with 3 Ga at 1.92 to 1.95 Å. Those two atoms are 4.79 Å apart.", "energy_eV": {"HSE06": 8952.838}, "of_which_Kumagai_Oba_correction_eV": 0.506}], "search": {"charges_tried": [-4, -3, -2, -1, 0, 1, 2], "r2SCAN_relaxations_in_the_small_cell": 311, "r2SCAN_relaxations_in_the_main_cell": 27, "HSE06_relaxations": 10}, "host_crystal": {"lattice": "relaxed in r²SCAN", "primitive_cell_Å": ["2.8335 -2.8335 0.0000", "-2.8335 0.0000 -2.8333", "2.8335 2.8335 0.0000"], "atoms_Å": ["Ga 0.0000 0.0000 0.0000", "As 1.4167 -1.4167 -1.4167"], "static_permittivity_in_r2SCAN_xx_yy_zz": [13.6, 13.6, 13.6], "supercells": {"small": {"atoms": 64, "nearest_image_Å": 11.3}, "main": {"atoms": 216, "nearest_image_Å": 17.0, "matrix": [[3, 6, 3], [3, 0, 3], [3, 0, -3]], "k_point": [0.23, -0.23, -0.25]}, "large": {"atoms": 440, "nearest_image_Å": 23.7}}}, "run_times": ["search of many r²SCAN relaxations, four at a time, in the small cell, 8 runs (64 atoms): 1,145 to 2,540 s each on 16 vCPUs (AMD EPYC).", "r²SCAN relaxation, in the main cell: 72 s on 32 vCPUs (AMD EPYC).", "r²SCAN relaxation, in the main cell, 28 runs: 6 to 17 s each on one H100.", "HSE06 band edges, in the primitive cell (2 atoms): 15 s on 32 vCPUs (AMD EPYC).", "r²SCAN band edges, in the primitive cell, 2 runs (2 atoms): 6 to 25 s each on 32 vCPUs (AMD EPYC).", "HSE06 relaxation, in the main cell, 11 runs: 16 to 73 s each on one H100.", "r²SCAN single point, in the main cell on 2×2×2 k-points: 273 s on 32 vCPUs (AMD EPYC).", "r²SCAN single point, in the main cell on 2×2×2 k-points, 16 runs: 11 to 21 s each on one H100.", "r²SCAN single point, in the main cell, 5 runs: 5 to 8 s each on one H100.", "r²SCAN relaxation, in the large cell, 4 runs: 14 to 48 s each on one H100."]}